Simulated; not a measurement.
{"formula": "La2ScGaO6", "space_group": "P2_1/c", "property": "elastic stiffness", "method": {"name": "r²SCAN, from the stresses under strains of about 1% with the atoms relaxed, at 0 K", "program": "dft", "known_error": "In our tests of r²SCAN on semiconductors and insulators without moments, the bulk modulus was typically 6% from the measured one (167 crystals), and the shear modulus 4%, mostly too high (57)."}, "notes": ["The constants are the independent ones, in Voigt's notation, with x along a and y in the plane of a and b.", "The first three moduli are a polycrystal's, as Hill's means of Reuss's and Voigt's bounds, and they give the sound speeds and the Debye temperature. The hydrostatic bulk modulus is a single crystal's, in the limit of zero pressure. The minimum conductivity is Cahill's estimate of what vibrations alone would carry in the same solid fully disordered, at high temperature, and isn't the crystal's.", "An elastically stable crystal can still have unstable vibrations.", "The remaining notes are on the crystal's structure and ground state.", "The gap in r²SCAN is typically 20 to 30% too narrow, by our tests."], "structure": {"cell": {"a": 5.601, "b": 5.644, "c": 9.705, "beta": 125.02}, "sites": [["La", "4e", 0.2592, 0.0345, 0.7507], ["Sc", "2a", 0, 0, 0], ["Ga", "2d", 0.5, 0, 0.5], ["O", "4e", 0.1731, 0.0193, 0.2559], ["O", "4e", 0.2643, 0.7078, 0.0441], ["O", "4e", 0.3374, 0.2181, 0.0444]], "relaxed_in": "r²SCAN", "starting_structure": "a calculated one from the Alexandria database"}, "values": {"bulk_modulus_GPa": 174, "shear_modulus_GPa": 85.0, "young_modulus_GPa": 219, "poisson_ratio": 0.29, "elastically_stable": true, "elastic_constants_GPa": {"C11": 309, "C12": 124, "C13": 132, "C22": 254, "C23": 113, "C33": 275, "C44": 101, "C55": 93.6, "C66": 78.6, "C15": 0.9, "C25": 5.2, "C35": -9.9, "C46": 7.3}, "density_g_per_cm3": 6.46, "hydrostatic_bulk_modulus_GPa": 173, "bulk_modulus_bounds_GPa": [173, 175], "shear_modulus_bounds_GPa": [84.2, 85.9], "universal_anisotropy_index": 0.12, "bulk_over_shear_modulus": 2.05, "young_moduli_along_x_y_z_GPa": [222, 187, 200], "linear_compressibilities_along_x_y_z_per_TPa": [1.44, 2.36, 1.98], "longitudinal_sound_speed_km_per_s": 6.67, "transverse_sound_speed_km_per_s": 3.63, "mean_sound_speed_km_per_s": 4.05, "debye_temperature_K": 518, "minimum_lattice_thermal_conductivity_W_per_m_K": 1.4}, "ground_state": {"method": "r²SCAN", "program": "dft", "energy_above_hull_meV_per_atom": 9, "magnetic_order": "none"}, "run_times": {"this_property": ["r²SCAN relaxation in a fixed cell for the elastic constants, 9 runs (20 atoms, 72 k-points): from 9 s (1 step) to 24 s (5 steps) on 16 vCPUs (AMD EPYC), summing to 2.7 min."]}}